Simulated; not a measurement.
{"property": "binding of a point defect to a dislocation", "host": "InP", "host_structure": "zinc-blende", "dislocation": "30° Shockley partial", "burgers_vector": "1/6⟨112⟩, 2.41 Å long", "line": "⟨110⟩", "glide_plane": "{111}", "core": "In core", "form": "glide set, with its core atoms paired along the line", "defect": "Te in place of P", "series": ["Substitutes for P, and its vacancy, at the 30° Shockley partial (In core) in InP, by defect", "Te in place of P at the dislocations of InP, by dislocation"], "definition": "The defect's energy in the perfect crystal less that at its best place found at the core, each over the same cell without it, so that a positive value means attraction. The defect is defined by the atoms added and removed, and may take any shape. The main value has the Fermi level 65% of the way up each method's own gap, which is about as near to the middle as the clean cores stay neutral in HSE06, and on each side the charge that HSE06 makes stable there, among those found. The cores' own bands keep their filling.", "cell": "A periodic cell of 576 atoms, 16.7 Å long along the line, has two straight dislocations of opposite sign, joined by a ribbon of intrinsic stacking fault. Each lies 20 Å from the nearest other, and the cell was strained to cancel its mean stress, except along the line. The two cores are chemically unlike, and can carry opposite charges, which shifts each one's electrostatic potential. One dislocation takes the defect.", "method": "Plane-wave PAW DFT in our DFT code, at 0 K, with no vibrations or spin–orbit coupling. Every run has a cutoff of 330 eV (the middle of its fade, and below the program's default for many elements) and Gaussian smearing of 0.01 eV. r²SCAN relaxed the structures, at its own lattice. The values in HSE06 and a dielectric-dependent r²SCAN hybrid (10.3% exact exchange, which is 1/ε∞ in r²SCAN) are single points on those. Each supercell's energy follows our DFT code's search for lower electronic states, magnetic ones included. The reference is a perfect supercell of 576 atoms with the same length along the line. Forces are under 0.02 eV/Å, at the k-point (¼, ¼, ¼). Charged cells have Kumagai and Oba's correction, with r²SCAN's static permittivity (a mean of 12.7), and the two cells are aligned by the potential at the atoms farthest from the cores. A charge counts only where our own test finds its carriers bound to the defect, and not spread through the cell or along a core. A carrier that only a hybrid's own relaxation would trap is missed.", "search": "At the core the learned potential PET-MAD made 68 relaxations, from unlike sites and from random leaps. At each charge of the main search another learned potential relaxed 48 starts. DFT relaxed 24 structures: the lowest of those and some sites picked for their strain or bonding, and at other charges its own lowest and some with a bond opened. The perfect crystal was searched likewise, with 3 in DFT.", "known_errors": "This kind of calculation missed its small check against measurements. In Si, r²SCAN binds neutral O 44% and neutral B 90% more strongly than measured, and neutral Au 53% more weakly, though measurements average over sites. A weaker check of sites, mostly against images of nitride alloys, passed with 9 of 10: in eight cases in GaN, AlN and diamond (four from one experiment) r²SCAN puts the solute on the observed side of the core, as its size alone would, and in GaN it picks the dislocation that gathers more Al, but not the one that gathers more Mg. Binding energies in other hosts, and the charge levels, are unchecked. In 15 repeats, a cell with 1.8 times the atoms changed r²SCAN's binding by 0.025 eV (3%) on average, and by up to 0.08 eV (20%) for a charged dopant in GaAs. In 5, a longer line changed it by 0.016 eV (1%) on average. In 29 random cases, two searches from different seeds, one twice as wide and neither with exchanges of atoms, gave main values within 0.05 eV in 25. For a vacancy and an interstitial in SiC they differed by 0.6 and 0.7 eV (19 and 66%). In 6 cases the energy at some charge differed by over 0.1 eV, so the other charges and the levels are less sure. On 67 bindings in 14 semiconductors, r²SCAN in VASP differed by 0.024 eV (2%) on average, and at most by 0.18 eV (43%), for Cu in InP. That leaves out five in which VASP ended in another spin state, and those in which it gave no value. In 58 tests of r²SCAN, PBEsol and RPBE on small cells, these settings gave forces within 0.5% of those at 600 eV with the default cores.", "doubts": ["A charged defect's binding here includes the electrostatic potential of a charged line, which depends on the distance to the other core, and in a real crystal on its screening."], "charge": {"at_the_core": 1, "in_the_perfect_crystal": 1}, "binding_energy_eV": {"r²SCAN": 0.38, "HSE06": 0.38, "dielectric-dependent r²SCAN hybrid": 0.39}, "agreement": "All find attraction. They span 0.01 eV, or 3% of their mean size.", "by_charge": {"+3": {"r²SCAN at the core": "4 In at 2.83–2.97 Å, 0.0 μB, but not stable while the clean core is neutral, so the core itself may hold these carriers", "r²SCAN in the perfect crystal": "not calculated"}, "+2": {"r²SCAN at the core": "4 In at 2.86–2.92 Å, 1.0 μB, but not stable while the clean core is neutral, so the core itself may hold these carriers", "r²SCAN in the perfect crystal": "not calculated"}, "+1": {"r²SCAN at the core": "4 In at 2.85–2.91 Å, 0.0 μB", "r²SCAN in the perfect crystal": "4 In at 2.86 Å, 0.0 μB", "binding_eV": {"r²SCAN": 0.38, "HSE06": 0.38}}, "0": {"r²SCAN at the core": "leaves electrons in a band", "r²SCAN in the perfect crystal": "leaves electrons in a band"}, "−1": {"r²SCAN at the core": "leaves electrons in a band", "r²SCAN in the perfect crystal": "leaves electrons in a band"}}, "charge_levels": {"about": "Transitions between the charges that count, in eV above the perfect crystal's valence edge, so with no shallow, hydrogen-like ones. HSE06 has only the charges that r²SCAN makes stable in or near its gap, at the core or in the crystal. The core's are given only within the window in which the clean core stays neutral, as judged by the clean array's bands and by opening a bond to trap two carriers.", "r²SCAN": {"crystal's_gap": 1.03, "in_the_perfect_crystal": "none found", "window": [0.56, 1.01], "at_the_core": "none found", "binding_eV_with_the_Fermi_level_at_the_window's_ends": [0.38, 0.38]}, "HSE06": {"crystal's_gap": 1.36, "in_the_perfect_crystal": "none found", "window": [0.83, 1.33], "at_the_core": "none found", "binding_eV_with_the_Fermi_level_at_the_window's_ends": [0.38, 0.38]}}, "by_place": {"about": "r²SCAN's binding at each unlike place that it relaxed, with the charge +1 there and in the perfect crystal.", "columns": ["x from the core's middle (Å)", "y", "the clean site's volume (% over the crystal's)", "nearest atoms", "binding (eV)"], "rows": [[2.1, -0.3, 7.3, "4 In at 2.85–2.91 Å", 0.38], [-2.0, -0.2, 6.9, "4 In at 2.85–2.90 Å", 0.37], [-0.4, -3.6, 3.9, "4 In at 2.84–2.98 Å", 0.34], [-0.5, -3.6, 4.8, "4 In at 2.84–2.98 Å", 0.32], [2.4, -0.4, 0.0, "4 In at 2.83–2.87 Å", 0.22], [-1.1, 6.7, -2.0, "4 In at 2.82–2.85 Å", 0.0], [9.2, -10.5, 0.0, "4 In at 2.86 Å", 0.0, "between the dislocations"], [-0.4, -3.6, 3.9, "4 In at 2.84–2.97 Å", -0.85]]}, "structures_in_r²SCAN": {"about": "Of the main states. Atoms are given in Å from the guest, with z along the line, and at the core y normal to {111}. The crystal's nearest neighbours are 2.56 Å apart. A Löwdin charge depends on its basis, and suits only a comparison of the two places.", "clean_core": {"period_ang": 8.35, "in_8.35_ang_of_line": {"rings_of_3_4_5_or_7_atoms": {"5": 3}, "atoms_without_their_four_usual_neighbours": {"In bonded to 1 In and 3 P": 2}}, "shortest_and_longest_bonds_ang": {"In–P": [2.51, 2.65], "In–In": [2.8, 2.8]}, "least_and_greatest_bond_angle_deg": [89, 128]}, "at_the_core": {"ang_from_the_core's_middle": 2.1, "side": "level with its middle", "clean_site's_Voronoi_volume_percent_over_the_crystal's": 7.3, "clean_site's_neighbours": {"In": 4}, "electron's_potential_energy_at_the_clean_site_over_the_far_atoms'_eV": 0.2, "nearest_atoms": "4 In at 2.85–2.91 Å", "ang_off_its_site": 0.07, "host_atoms_that_moved_over_0.3_bonds": 0, "Lowdin_charge_e": 0.04, "moment_added_to_the_cell_muB": 0.0, "charge_correction_eV": 0.06, "atoms": ["Te 0.00 0.00 0.00", "In 1.53 0.93 -2.23", "In -0.20 -2.84 -0.43", "In -2.29 1.18 1.30", "In 1.49 0.89 2.34", "P 1.07 -3.48 1.70", "P 0.25 -0.08 -4.15", "P -2.08 3.57 0.49", "P 1.54 3.44 -1.83", "In 0.34 4.28 0.30", "P 3.80 -0.06 2.02", "P 0.22 -0.08 4.30", "P 3.83 -0.07 -2.13", "P -2.67 -3.40 -0.85", "P 1.09 -3.50 -2.51", "P 1.52 3.43 2.38", "P -4.39 -0.08 0.78", "In -0.14 -2.59 3.79"]}, "in_the_perfect_crystal": {"nearest_atoms": "4 In at 2.86 Å", "ang_off_its_site": 0.0, "host_atoms_that_moved_over_0.3_bonds": 0, "Lowdin_charge_e": 0.07, "moment_added_to_the_cell_muB": 0.0, "charge_correction_eV": 0.06, "atoms": ["Te 0.00 0.00 0.00", "In -1.35 0.96 -2.33", "In -1.35 0.96 2.33", "In 2.69 0.96 0.00", "In 0.00 -2.86 0.00", "P 0.01 -0.01 -4.22", "P 0.01 -0.01 4.23", "P 3.66 -0.01 -2.13", "P 3.66 -0.01 2.13", "P 1.23 -3.45 2.13", "P 1.23 -3.45 -2.13", "P 2.43 3.47 0.00", "P -2.46 -3.45 0.00", "P -1.22 3.47 -2.11", "P -3.68 -0.01 2.11", "P -3.68 -0.01 -2.11", "P -1.22 3.47 2.11"]}}, "run_times": ["r²SCAN relaxation of the host alone in the dipole's cell, with a search for lower electronic states, in our DFT code (576 atoms): 53 s on one H100.", "a search of a defect's sites and shapes, with the learned potential PET-MAD, 2 runs (576 atoms): 162 to 303 s each on 16 vCPUs (AMD EPYC).", "r²SCAN relaxation of the defect in the dipole's cell, with a search for lower electronic states, in our DFT code, 24 runs (576 atoms): 56 to 163 s each on one H100.", "relaxations with a learned potential, and not DFT, 8 runs (576 atoms): 2 to 9 s each on one shared H100.", "r²SCAN relaxation of the host after the guest has left, in the dipole's cell, with a search for lower electronic states, in our DFT code (576 atoms): 78 s on one H100.", "HSE06 single point of the defect in the dipole's cell, with a search for lower electronic states, in our DFT code, 3 runs (576 atoms): 141 to 143 s each on one H100.", "HSE06 single point of the host alone in the dipole's cell, with a search for lower electronic states, in our DFT code (576 atoms): 116 s on one H100.", "r²SCAN relaxation of carriers that the clean core traps, in the dipole's cell, with a search for lower electronic states, in our DFT code, 2 runs (576 atoms): 49 to 128 s each on one H200.", "HSE06 single point of carriers that the clean core traps, in the dipole's cell, with a search for lower electronic states, in our DFT code (576 atoms): 108 s on one H200.", "dielectric-dependent r²SCAN hybrid single point of the defect in the dipole's cell, with a search for lower electronic states, in our DFT code (576 atoms): 176 s on one H100.", "dielectric-dependent r²SCAN hybrid single point of the host alone in the dipole's cell, with a search for lower electronic states, in our DFT code (576 atoms): 146 s on one H200.", "r²SCAN relaxation of the host alone in the perfect supercell, with a search for lower electronic states, in our DFT code (576 atoms): 46 s on one H100.", "r²SCAN relaxation of the defect in the perfect supercell, with a search for lower electronic states, in our DFT code, 3 runs (576 atoms): 53 to 68 s each on one H100.", "HSE06 single point of the defect in the perfect supercell, with a search for lower electronic states, in our DFT code (576 atoms): 140 s on one H100.", "HSE06 single point of the host alone in the perfect supercell, with a search for lower electronic states, in our DFT code (576 atoms): 111 s on one H200.", "dielectric-dependent r²SCAN hybrid single point of the defect in the perfect supercell, with a search for lower electronic states, in our DFT code (576 atoms): 183 s on one H100.", "dielectric-dependent r²SCAN hybrid single point of the host alone in the perfect supercell, with a search for lower electronic states, in our DFT code (576 atoms): 148 s on one H200."]}